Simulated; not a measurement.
{"formula": "SrB4O6F2", "space_group": "P-1", "property": "elastic stiffness", "method": {"name": "r²SCAN, from the stresses under strains of about 1% with the atoms relaxed, at 0 K", "program": "dft", "known_error": "In our tests of r²SCAN on semiconductors and insulators without moments, the bulk modulus was typically 6% from the measured one (167 crystals), and the shear modulus 4%, mostly too high (57)."}, "notes": ["The constants are the independent ones, in Voigt's notation, with x along a and y in the plane of a and b.", "The first three moduli are a polycrystal's, as Hill's means of Reuss's and Voigt's bounds, and they give the sound speeds and the Debye temperature. The hydrostatic bulk modulus is a single crystal's, in the limit of zero pressure. The minimum conductivity is Cahill's estimate of what vibrations alone would carry in the same solid fully disordered, at high temperature, and isn't the crystal's.", "An elastically stable crystal can still have unstable vibrations.", "The remaining notes are on the crystal's structure and ground state.", "The gap in r²SCAN is typically 20 to 30% too narrow, by our tests."], "caution": "Some of these results are doubtful; see the notes after them.", "values": {"bulk_modulus_GPa": 26.6, "shear_modulus_GPa": 24.5, "young_modulus_GPa": 56.2, "poisson_ratio": 0.15, "elastically_stable": true, "elastic_constants_GPa": {"C11": 88.0, "C12": 2.7, "C13": 1.0, "C22": 211, "C23": 8.1, "C33": 56.5, "C44": 7.2, "C55": 8.3, "C66": 71.2, "C14": -9.7, "C15": 4.3, "C16": -28.3, "C24": -6.5, "C25": -1.8, "C26": -21.6, "C34": -13.4, "C35": -2.0, "C36": -2.9, "C45": 0.0, "C46": 0.6, "C56": -1.5}, "density_g_per_cm3": 2.77, "hydrostatic_bulk_modulus_GPa": 11.1, "bulk_modulus_bounds_GPa": [11.1, 42.1], "shear_modulus_bounds_GPa": [8.7, 40.3], "universal_anisotropy_index": 21, "bulk_over_shear_modulus": 1.09, "young_moduli_along_x_y_z_GPa": [52.2, 193, 26.1], "linear_compressibilities_along_x_y_z_per_TPa": [31.3, 8.42, 50.6], "longitudinal_sound_speed_km_per_s": 4.63, "transverse_sound_speed_km_per_s": 2.97, "mean_sound_speed_km_per_s": 3.27, "debye_temperature_K": 422, "minimum_lattice_thermal_conductivity_W_per_m_K": 1.1}, "structure": {"cell": {"a": 6.485, "b": 6.56, "c": 9.236, "alpha": 68.4, "beta": 77.26, "gamma": 60.6}, "sites": [["Sr", "2i", 0.2064, 0.1218, 0.2667], ["B", "2i", 0.1245, 0.2281, 0.7298], ["B", "2i", 0.3178, 0.5959, 0.2801], ["B", "2i", 0.2897, 0.4318, 0.8282], ["B", "2i", 0.3492, 0.8073, 0.6997], ["O", "2i", 0.0837, 0.762, 0.2966], ["O", "2i", 0.1142, 0.4238, 0.7556], ["O", "2i", 0.2243, 0.6831, 0.8093], ["O", "2i", 0.3286, 0.0196, 0.7294], ["O", "2i", 0.3937, 0.3515, 0.3146], ["O", "2i", 0.4688, 0.6987, 0.2307], ["F", "2i", 0.2545, 0.892, 0.5452], ["F", "2i", 0.279, 0.3021, -0.008]], "relaxed_in": "r²SCAN", "starting_structure": "a calculated one from the Open Quantum Materials Database"}, "ground_state": {"method": "r²SCAN", "program": "dft", "energy_above_hull_meV_per_atom": 4, "magnetic_order": "none"}, "notes_on_the_results": {"notes": ["The crystal is so anisotropic that its polycrystal's moduli are only a rough guide."]}, "run_times": {"this_property": ["r²SCAN relaxation in a fixed cell for the elastic constants, 13 runs (26 atoms, 75 k-points): from 14 s (1 step) to 52 s (6 steps) on 16 vCPUs (AMD EPYC), summing to 6.1 min."]}}